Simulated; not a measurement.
{"formula": "BaVF4", "space_group": "Cmcm", "property": "altermagnetism and spin splitting", "method": {"name": "r²SCAN+U (U = 1 eV on V)", "program": "dft", "known_error": "Its classing of a given order agreed with a second analysis for all 137 antiferromagnets in our tests, so it is as sure as the calculated order and structure."}, "notes": ["The remaining notes are on the crystal's structure and ground state.", "In our tests on five chlorides and bromides, the gap in r²SCAN with a U was up to 1.5 eV too narrow. We have tested no fluoride, whose gap may be several eV too narrow.", "r²SCAN+U can choose the wrong magnetic order, or give one to a crystal that really has none."], "values": {"is_altermagnet": false, "largest_spin_moment_within_a_sphere_μB": 2.22}, "structure": {"cell": {"a": 4.235, "b": 14.64, "c": 5.887}, "sites": [["Ba", "4c", 0, 0.3518, 0.25], ["V", "4c", 0, 0.0956, 0.25], ["F", "4a", 0, 0, 0], ["F", "4c", 0, 0.5924, 0.25], ["F", "8f", 0, 0.1912, 0.5033]], "relaxed_in": "r²SCAN+U (U = 1 eV on V)", "starting_structure": "a calculated one from the Alexandria database"}, "ground_state": {"method": "r²SCAN+U", "program": "dft", "energy_above_hull_meV_per_atom": 21, "magnetic_order": "antiferromagnetic"}, "notes_on_the_results": {"notes": ["In the calculated order, spins are opposed in all of the V–V pairs at 4.06 Å and in all at 4.23 Å. The real crystal's pattern can be another.", "It isn't an altermagnet, since a translation takes one spin's atoms to the other's, which makes the two spins' bands the same at every k-point. None of the orders that were searched is one.", "The remaining notes are on the crystal's structure and ground state.", "The crystal lies 21 meV per atom above another structure of this formula, one built by analogy in space group Cmc2_1."]}}